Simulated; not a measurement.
{"formula": "CrS", "space_group": "P6_3/mmc", "property": "relaxed structure and ground state", "method": {"name": "BEEF-vdW", "program": "VASP 6.6.1", "in_general": "The crystal is relaxed with density functional theory in VASP, a plane-wave PAW code, using BEEF-vdW, a nonlocal van der Waals functional that was trained on molecules, solids and surfaces, with spin. DFT starts from a learned potential's guess (PET-MAD or PET-OMat) where that lies near the starting structure, and from the starting structure too where the guess goes far. A few collinear magnetic orders are tried wherever a moment survives, and the relaxation keeps the starting symmetry unless such an order lowers it. All this is at 0 K, for perfectly ordered crystals, without zero-point energy, spin–orbit coupling or a Hubbard U. VASP gives the energies, forces and stresses, and our own optimiser moves the atoms and the cell, with the stress corrected for the finite cutoff.", "caveats": ["The ground state's runs didn't search the filling of the open d or f shell, so a state of lower energy, perhaps with a gap, may have been missed."]}, "caution": "Some of these results are doubtful; see the notes after them.", "structure": {"cell": {"a": 3.543, "c": 5.959}, "sites": [["Cr", "2a", 0, 0, 0], ["S", "2c", "1/3", "2/3", 0.25]], "relaxed_in": "BEEF-vdW", "starting_structure": "a measured one from the Crystallography Open Database", "before_relaxation": {"space_group": "C2/c", "cell": {"a": 3.826, "b": 5.913, "c": 6.089, "beta": 101.6}, "sites": [["Cr", "4a", 0, 0, 0], ["S", "4e", 0, 0.32, 0.25]]}}, "values": {"volume_Å3_per_atom": 16.2, "density_g_per_cm3": 4.31, "formation_energy_eV_per_atom": -0.591, "band_gap_eV": 0.0, "magnetic_order": "antiferromagnetic", "net_spin_moment_μB_per_formula_unit": 0.0, "largest_atomic_spin_moment_μB": 3.25}, "measured": ["The calculation began from the structure of COD 9007443 (Jellinek, Acta Crystallographica, 1957, doi:10.1107/S0365110X57002200)."], "notes_on_the_results": {"notes": ["Relaxed CrS: space group P6_3/mmc, 4 atoms in the primitive cell, 16.20 Å³ per atom, 4.31 g/cm³", "The crystal began in space group C2/c with 4 atoms in the primitive cell, and ended within 0.03 Å of this higher symmetry.", "Neighbours: Cr has 6 S at 2.53 Å and 2 Cr at 2.98 Å [CrS₆ octahedron]. S has 6 Cr at 2.53 Å.", "DFT ends in this structure both from the starting structure and from a learned potential's guess.", "Formation energy: −0.591 eV per atom, from antiferromagnetic bcc Cr (space group Im-3m) and orthorhombic S₈ (space group Fddd).", "Magnetism: antiferromagnetic, with no net moment. Spins are opposed in all of the Cr–Cr pairs at 2.98 Å and in 2/3 at 3.54 Å. The moments within atomic spheres, whose radii are about 0.4 of each atom's shortest bond and so grow with it, are Cr ±3.25 μB.", "This is the lowest state found from 14 collinear starts. On the structure relaxed from parallel spins, rougher runs with fewer k-points give the states these energies in meV per Cr, by the share of Cr–Cr pairs that are opposed: this order (all at 3.03 Å, 2/3 at 3.61 Å, 1/3 at 4.71 Å and 1/3 at 6.24 Å), −88; all at 3.03 Å, 2/3 at 3.61 Å, 1/3 at 4.71 Å and 2/3 at 6.24 Å, −72; half at 3.03 Å, 2/3 at 3.61 Å, half at 4.71 Å and 2/3 at 6.24 Å, −46; half at 3.03 Å, 2/3 at 3.61 Å, half at 4.71 Å and 1/3 at 6.24 Å, −33; parallel, 0. With each relaxed and with the full k-points, this state lies 112 meV per Cr below parallel spins. The list leaves out further states, from −2.4 up.", "By our own fit to the orders' energies, the couplings compete. So a non-collinear order, which this search leaves out, may be lower.", "This order shifts atoms by up to 0.06 Å, which is averaged out in the structure above. Before that averaging, Cr has 6 S (2 at 2.50, 2 at 2.52 and 2 at 2.57 Å).", "Band gap (BEEF-vdW): none, so it is a metal. The density of states at the Fermi level, averaged over about 0.1 eV, is 0.52 per eV per atom."], "on_the_method": {"caveats": ["By our own fit to the orders' energies, the couplings compete. So a non-collinear order, which this search leaves out, may be lower."]}}, "run_times": {"this_calculation": ["VASP, BEEF-vdW single point, 18 runs (spin-polarised): from 29 s (4 atoms, 81 k-points, light settings) to 3.0 min (8 atoms, 144 k-points) on 16 vCPUs, summing to 31 min.", "VASP, BEEF-vdW single point, 4 runs (16 atoms, 96 k-points, spin-polarised, light settings): 3.1 to 4.5 min each on 32 vCPUs, summing to 14 min.", "The learned potential PET-OMat, finite-difference Hessian to precondition DFT's relaxation, 14 runs: from 5 s (4 atoms) to 32 s (8 atoms) on 4 vCPUs, summing to 2.1 min.", "VASP, BEEF-vdW relaxation, 11 runs (spin-polarised): from 1.8 min (4 atoms, 108 k-points, 3 steps) to 39 min (8 atoms, 160 k-points, 10 steps) on 16 vCPUs, summing to 2.5 h.", "VASP, BEEF-vdW relaxation, 3 runs (16 atoms, spin-polarised): from 15 min (80 k-points, 3 steps) to 68 min (480 k-points, 3 steps) on 32 vCPUs (AMD EPYC), summing to 1.7 h.", "VASP, BEEF-vdW single point with band energies (16 atoms, 480 k-points, bands at 234 k-points, spin-polarised): 54 min on 32 vCPUs (AMD EPYC).", "Together these used 138 vCPU-hours."]}}